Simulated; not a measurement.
{"formula": "CaLa2Mg", "space_group": "Immm", "property": "relaxed structure and formation energy", "method": {"name": "r²SCAN", "program": "dft", "known_error": "On alloys and other crystals with few anions or none in our tests, it missed measured formation enthalpies by 0.05 eV per atom and volumes by 1.5% on average. Its competing phases and elements may have used any of our builds. Put on one zero, their energies agreed within 0.13 meV per atom in nine of ten, but about one magnetic run in fifty ended in another state."}, "notes": ["A learned potential took the relaxation's first steps, and DFT finished it. No distortion of lower symmetry was looked for, except any that an order of spins or orbitals brings, so the crystal may be unstable against one.", "The hull is built from a list of measured and predicted phases of these elements, in the same method. Most of those were relaxed by a learned potential and then loosely by DFT, which in a few left the potential's cell as it was.", "The states at the Fermi level are averaged over about 0.1 eV.", "The formation energy is relative to fcc Ca, double hcp La and hcp Mg.", "Our list of phases has no other structure of this formula, so none was compared."], "structure": {"cell": {"a": 3.87, "b": 5.684, "c": 12.675}, "sites": [["Ca", "2a", 0, 0, 0], ["La", "4j", 0.5, 0, 0.2807], ["Mg", "2c", 0.5, 0.5, 0]], "relaxed_in": "r²SCAN", "before_relaxation": {"source": "a calculated one from the Alexandria database", "space_group": "Immm", "cell": {"a": 3.778, "b": 5.762, "c": 12.669}, "sites": [["Ca", "2a", 0, 0, 0], ["La", "4j", 0.5, 0, 0.2806], ["Mg", "2c", 0.5, 0.5, 0]]}}, "values": {"formation_energy_eV_per_atom": -0.016, "energy_above_hull_meV_per_atom": 53, "cohesive_energy_eV_per_atom": 2.93, "band_gap_eV": 0.0, "states_at_fermi_level_per_eV_per_atom": 0.88, "unenhanced_sommerfeld_coefficient_mJ_per_K2_per_mol_of_atoms": 2.06, "density_g_per_cm3": 4.08, "volume_Å3_per_atom": 34.86, "magnetic_order": "none", "dimensions_of_bonding": 3, "is_polar": false, "nearest_neighbours_Å": {"La–Mg": 3.39, "Ca–Mg": 3.44}, "neighbours": {"Ca": "4 Mg at 3.44 Å, 2 Ca at 3.87 Å and 8 La (4 at 3.98 and 4 at 4.05 Å)", "La": "2 Mg at 3.39 Å, 6 La (4 at 3.53 and 2 at 3.87 Å) and 4 Ca (2 at 3.98 and 2 at 4.05 Å)", "Mg": "4 La at 3.39 Å and 4 Ca at 3.44 Å"}, "shortest_distances_of_other_pairs_Å": {"Mg–Mg": 3.87}, "lowest_mixture_of_other_formulas": [{"formula": "La4Mg", "space_group": "I4/mmm", "share_of_atoms": 0.536, "formation_energy_eV_per_atom": -0.065, "structure_is_from": "the Materials Project"}, {"formula": "CaLaMg2", "space_group": "Fm-3m", "share_of_atoms": 0.286, "formation_energy_eV_per_atom": -0.12, "structure_is_from": "the Materials Project"}, {"formula": "Ca", "share_of_atoms": 0.179}], "energy_above_that_mixture_meV_per_atom": 53}, "notes_on_the_results": {"notes": ["No lower state came from starting with parallel or opposed spins."]}, "run_times": {"relaxation_and_ground_state": ["The learned potential PET-MAD, first guess at the structure, which DFT may not use (4 atoms): 12 s on 4 vCPUs (Intel Xeon).", "r²SCAN single point, 16 runs: from 7 s (4 atoms, 240 k-points, light settings) to 66 s (8 atoms, 120 k-points, spin-polarised, light settings) on 4 vCPUs (Intel Xeon), summing to 10 min.", "r²SCAN relaxation (4 atoms, 320 k-points, 6 steps): 29 s on 4 vCPUs (Intel Xeon).", "r²SCAN relaxation (4 atoms, 1,536 k-points, 6 steps): 17 s on 16 vCPUs (AMD EPYC).", "r²SCAN single point with band energies (4 atoms, 320 k-points, bands at 249 k-points): 40 s on 4 vCPUs (Intel Xeon).", "Together these used 50 vCPU-minutes."]}}